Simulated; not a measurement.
{"formula": "Ho4N2S3", "space_group": "C2/m", "property": "effective masses", "method": {"name": "r²SCAN without spin–orbit coupling or phonons, as the bare bands' conductivity masses, averaged over each edge's carriers at 300 K", "program": "Our DFT code and BoltzTraP2 26.3.1", "known_error": "We have no test with 4f electrons in the core, and in our tests against HSE06 with spin–orbit coupling, r²SCAN's mean masses were 8% off for the electrons of 12 semiconductors and 13% off for the holes of nine, which were mostly too light."}, "notes": ["A carrier's mass is the harmonic mean over directions.", "The distance to the next band is the least at one k-point, among the states within 0.1 eV of the edge.", "Real 4f levels, which are left out, can lie within the gap, and then take the place of a band edge.", "Coordinates of k are in the reciprocal axes of the conventional cell.", "The remaining notes are on the crystal's structure and ground state.", "Ho is calculated as trivalent, with its 4f electrons held in the core, so their moment and levels are left out. Its PAW file is pslibrary's, regenerated with an added f projector that was set by agreement with VASP.", "The gap in r²SCAN is typically 20 to 30% too narrow, by our tests."], "caution": "The crystal's structure or ground state is in some doubt; see the notes after the results.", "values": {"electron_mass_mₑ": 1.0, "electron_masses_by_direction_mₑ": {"along b": 0.43, "at 7° from a": 2.2, "at 7° from the normal to the ab plane": 6.3}, "electron_density_of_states_mass_mₑ": 2.1, "effective_density_of_conduction_states_at_300_K_per_cm3": 7.6e+19, "conduction_bottom_at": "zone-boundary point k = (1, 0, 0)", "distance_to_the_next_conduction_band_eV": 1.11, "hole_mass_mₑ": 0.73, "hole_masses_by_direction_mₑ": {"at 9° from the normal to the ab plane": 0.33, "along b": 1.2, "at 9° from a": 3.6}, "hole_density_of_states_mass_mₑ": 1.0, "effective_density_of_valence_states_at_300_K_per_cm3": 2.7e+19, "valence_top_at": "zone-boundary point k = (1, 0, −0.5)", "distance_to_the_next_valence_band_eV": 0.67}, "structure": {"cell": {"a": 12.815, "b": 3.794, "c": 9.781, "beta": 128.26}, "sites": [["Ho", "4i", 0.2399, 0, 0.3519], ["Ho", "4i", 0.4369, 0, 0.146], ["N", "4i", 0.3565, 0, 0.6384], ["S", "2a", 0, 0, 0], ["S", "4i", 0.173, 0, 0.7827]], "relaxed_in": "r²SCAN", "starting_structure": "a calculated one, made by putting other elements into a structure from the Materials Project or the Crystallography Open Database and relaxing it with the learned potential PET-OMat"}, "ground_state": {"method": "r²SCAN", "program": "our DFT code", "energy_above_hull_meV_per_atom": 0, "magnetic_order_without_4f_moments": "none"}, "notes_on_the_results": {"notes": ["The remaining notes are on the crystal's structure and ground state.", "Learned potentials relaxed some other structures of this formula and put them higher, and DFT didn't calculate them, so one may still be lower."]}, "run_times": {"this_property": ["Our DFT code, r²SCAN single point with band energies, 2 runs (9 atoms, 48 k-points): 7 s (bands at 1 k-point) and 8 s (bands at 88 k-points) on 4 vCPUs (AMD EPYC).", "Our DFT code, r²SCAN single point with band energies, 4 runs (9 atoms, 48 k-points): from 5 s to 8 s (both of those: bands at 320 k-points) on 16 vCPUs (AMD EPYC), summing to 25 s.", "BoltzTraP2, band interpolation and Boltzmann transport (9 atoms, 2 bands, 594 irreducible k-points): 5 s on 4 vCPUs (Intel Xeon).", "Together these used 8.0 vCPU-minutes."]}}